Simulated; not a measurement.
{"material": "amorphous Si₇₈La₂₂ oxynitride with 47% N", "family": "silicate glasses and oxynitrides", "design": {"base": "Si", "second": "La", "second_percent": 22, "third": null, "third_percent": 0, "fourth": null, "fourth_percent": 0, "nitrogen": 47}, "nominal_atomic_percent": {"La": 8.69, "N": 28.43, "O": 32.05, "Si": 30.83}, "method": "One cell of this glass, which learned potentials quenched from the melt and DFT then relaxed. One cell's values scatter about the glass's. Springs kept the hot anions from pairing. So fast a quench leaves more disorder than a real glass has, and the composition may really crystallise or unmix. VASP then calculated the cells in r²SCAN+rVV10 at one k-point, without spin. A cell counts as relaxed if no force is over 0.15 eV/Å. A learned potential proposes how the ions follow a strain or a field, and directions in which it slides are pinned. That can leave one cell's modulus a fifth too high. The moduli are Voigt's averages, an upper bound. Neighbours are counted within 1.32 times the cation's usual distance to its three nearest anions, and their means are over the cations. The mean bond length averages each kind of bond's median. The formation energy is from the elements' crystals and molecules, whose runs had their own cutoff and k-meshes, with no correction. The electrons' responses are plain r²SCAN's. The spectrum is of independent electrons on a finer mesh, with the empty bands raised by HSE06's shift. Tauc's line is fitted where α is 30,000 to 200,000 per cm, and no gap is given where it ends well below the cells' lowest transitions. The index is at 633 nm, from ε∞ in a finite field, with that spectrum's dispersion.", "check_against_measurements": {"summary": "Against measurements on dense films and bulk glasses of oxides and oxynitrides, this method's mean error, and its root-mean-square error in a change, were: density 1% low and 5% (45 cases); Young's modulus 18% low and 21% (29 cases); index 1% high and 3% (34 cases); dielectric constant κ 3% low and 37% (76 cases); Tauc gap 13% low and 23% (31 cases, and 1 with no value). Over amorphous materials of all sorts, they were 1% high and 2% for 50 bond lengths, and 1% high and 13% for 53 coordination numbers. No formation energy or thermal conductivity was compared.", "properties": {"density": {"bar": "met", "least_change_taken_as_resolved": "12%"}, "Young's modulus": {"bar": "missed, with an error in a change of 21% (23% among films), against a bar of 11% and 64% for predicting no change", "least_change_taken_as_resolved": "26%"}, "refractive index": {"bar": "missed, with an error in a change of 4.1% among films, against a bar of 3.5% and 19% for predicting no change", "least_change_taken_as_resolved": "7%"}, "dielectric constant κ": {"bar": "missed, with an error in a change of 37% (45% among films), against a bar of 15% and 90% for predicting no change", "least_change_taken_as_resolved": "45%"}, "Tauc gap": {"bar": "missed, with an error in a change of 23%, against a bar of 9% and 39% for predicting no change", "least_change_taken_as_resolved": "26%"}, "mean bond length": {"bar": "missed, with an error in a change of 2.7% among films, against a bar of 2% and 22% for predicting no change", "least_change_taken_as_resolved": "4%"}, "mean coordination number": {"bar": "missed, with an error in a change of 13% (15% among films), against a bar of 10% and 69% for predicting no change", "least_change_taken_as_resolved": "17%"}}}, "atoms_in_the_cell": {"La": 9, "N": 29, "O": 32, "Si": 31}, "density_g_per_cm3": 3.708, "youngs_modulus_gpa": 122.349, "mean_coordination": 4.575, "mean_bond_length_angstrom": 1.968, "formation_energy_ev_per_atom": -2.215, "bulk_modulus_gpa": 101.411, "shear_modulus_gpa": 47.097, "failures": [], "structure_from_the_learned_potential": {"cubic_cell_side_angstrom": 11.099, "positions_angstrom": {"La": [[1.715, 2.254, 2.118], [2.981, 2.022, 6.125], [6.228, 3.057, 8.999], [10.302, 10.085, 5.556], [3.161, 0.124, 10.329], [6.336, 10.032, 4.994], [5.794, 7.645, 1.66], [10.666, 9.504, 10.127], [2.92, 7.619, 3.825]], "N": [[4.416, 5.79, 2.776], [7.109, 2.303, 3.145], [4.392, 6.014, 8.258], [6.876, 5.102, 4.153], [4.957, 10.315, 9.15], [6.205, 4.445, 6.85], [8.404, 0.386, 1.728], [8.119, 2.917, 5.605], [2.357, 4.506, 6.647], [8.893, 6.899, 8.025], [10.985, 1.073, 1.018], [2.583, 4.29, 1.227], [5.233, 3.338, 1.843], [6.68, 5.634, 9.154], [8.252, 4.123, 1.54], [6.873, 2.098, 0.078], [8.936, 0.475, 10.106], [0.608, 6.355, 5.291], [7.64, 9.365, 8.78], [0.044, 8.376, 7.295], [9.744, 5.078, 3.616], [0.515, 0.934, 9.469], [5.576, 7.876, 10.358], [5.034, 3.419, 4.689], [6.902, 9.274, 2.951], [10.639, 3.837, 5.904], [6.838, 10.18, 0.217], [9.88, 2.033, 3.58], [6.941, 0.903, 8.053]], "O": [[10.996, 4.683, 0.954], [2.601, 7.314, 6.678], [0.187, 5.635, 7.831], [2.002, 9.245, 10.473], [3.972, 9.702, 3.813], [9.182, 9.013, 1.255], [8.626, 4.223, 8.041], [9.795, 2.964, 10.584], [1.733, 6.641, 0.215], [10.265, 7.84, 3.493], [9.083, 5.414, 10.368], [4.954, 0.921, 3.502], [0.843, 0.747, 6.68], [10.813, 7.411, 9.778], [1.045, 6.232, 2.666], [4.825, 5.411, 0.038], [8.289, 8.977, 6.173], [6.47, 7.393, 7.047], [7.788, 6.643, 2.153], [9.87, 2.149, 7.734], [3.205, 0.277, 1.629], [0.625, 8.731, 1.405], [4.306, 1.7, 8.488], [9.724, 10.838, 7.808], [0.996, 3.6, 3.759], [10.463, 10.427, 3.054], [1.307, 8.92, 5.007], [4.353, 6.038, 5.419], [3.261, 8.255, 1.585], [2.472, 0.937, 4.03], [8.232, 0.308, 4.829], [4.721, 0.259, 6.44]], "Si": [[10.38, 1.446, 10.561], [10.601, 7.074, 8.229], [3.583, 0.044, 3.21], [5.223, 6.348, 9.821], [6.973, 2.98, 1.509], [9.296, 3.343, 6.832], [5.437, 2.461, 3.329], [10.899, 6.329, 3.779], [7.667, 0.638, 0.173], [1.338, 5.421, 1.213], [8.221, 11.035, 8.581], [10.955, 0.969, 7.92], [6.727, 3.896, 5.398], [1.115, 7.802, 6.167], [9.516, 4.303, 0.353], [5.097, 5.155, 4.18], [7.762, 9.89, 1.711], [4.207, 4.694, 1.441], [3.367, 5.853, 6.865], [5.278, 0.4, 7.973], [8.29, 1.813, 4.269], [0.735, 4.987, 6.415], [2.012, 8.19, 0.601], [10.549, 3.582, 4.168], [8.135, 5.297, 2.903], [8.36, 5.583, 8.948], [6.196, 9.367, 9.869], [7.865, 8.176, 7.504], [9.939, 0.78, 2.302], [10.411, 8.938, 2.314], [5.983, 5.9, 7.559]]}}, "structure_relaxed_by_dft": {"cubic_cell_side_angstrom": 11.082, "positions_angstrom": {"La": [[1.709, 2.238, 2.115], [2.961, 2.013, 6.12], [6.272, 3.063, 8.981], [10.287, 10.076, 5.537], [3.168, 0.111, 10.314], [6.323, 9.995, 4.995], [5.766, 7.651, 1.64], [10.633, 9.486, 10.1], [2.912, 7.594, 3.843]], "N": [[4.402, 5.787, 2.772], [7.094, 2.304, 3.145], [4.385, 6.02, 8.239], [6.869, 5.107, 4.151], [4.959, 10.311, 9.132], [6.198, 4.442, 6.846], [8.379, 0.38, 1.736], [8.104, 2.915, 5.606], [2.363, 4.5, 6.614], [8.889, 6.897, 8.011], [10.956, 1.075, 1.017], [2.572, 4.272, 1.226], [5.212, 3.326, 1.842], [6.671, 5.641, 9.138], [8.236, 4.111, 1.538], [6.863, 2.095, 0.071], [8.92, 0.468, 10.095], [0.601, 6.354, 5.287], [7.623, 9.353, 8.762], [0.058, 8.376, 7.31], [9.727, 5.071, 3.609], [0.516, 0.929, 9.462], [5.55, 7.869, 10.34], [5.017, 3.42, 4.688], [6.897, 9.236, 2.964], [10.627, 3.83, 5.893], [6.816, 10.157, 0.225], [9.864, 2.031, 3.577], [6.944, 0.906, 8.03]], "O": [[10.973, 4.672, 0.957], [2.609, 7.32, 6.64], [0.196, 5.621, 7.824], [2.006, 9.22, 10.449], [3.983, 9.664, 3.817], [9.164, 8.997, 1.246], [8.617, 4.227, 8.031], [9.773, 2.965, 10.551], [1.726, 6.62, 0.203], [10.238, 7.83, 3.487], [9.063, 5.413, 10.359], [4.967, 0.904, 3.516], [0.838, 0.754, 6.663], [10.794, 7.392, 9.782], [1.041, 6.232, 2.66], [4.812, 5.401, 0.041], [8.305, 8.964, 6.158], [6.463, 7.397, 7.022], [7.764, 6.63, 2.121], [9.856, 2.148, 7.732], [3.217, 0.255, 1.634], [0.619, 8.72, 1.394], [4.322, 1.721, 8.462], [9.719, 10.818, 7.801], [1.005, 3.595, 3.75], [10.447, 10.411, 3.044], [1.286, 8.916, 4.991], [4.363, 6.038, 5.411], [3.242, 8.231, 1.594], [2.484, 0.928, 4.03], [8.211, 0.305, 4.829], [4.728, 0.246, 6.422]], "Si": [[10.36, 1.448, 10.546], [10.599, 7.062, 8.225], [3.598, 0.03, 3.217], [5.205, 6.339, 9.803], [6.956, 2.968, 1.51], [9.286, 3.341, 6.825], [5.425, 2.455, 3.334], [10.875, 6.322, 3.781], [7.646, 0.631, 0.179], [1.329, 5.408, 1.212], [8.212, 11.014, 8.568], [10.939, 0.968, 7.914], [6.72, 3.9, 5.397], [1.107, 7.804, 6.165], [9.495, 4.295, 0.357], [5.097, 5.15, 4.164], [7.745, 9.866, 1.719], [4.196, 4.687, 1.444], [3.364, 5.853, 6.849], [5.285, 0.409, 7.954], [8.275, 1.811, 4.269], [0.739, 4.979, 6.401], [1.999, 8.17, 0.6], [10.534, 3.575, 4.157], [8.118, 5.296, 2.896], [8.351, 5.59, 8.937], [6.185, 9.352, 9.854], [7.866, 8.168, 7.491], [9.917, 0.785, 2.301], [10.392, 8.924, 2.305], [5.974, 5.905, 7.537]]}}, "run_times": ["melt and quench on the learned potential PET-MAD-S 1.6 (with VASP's single points, to correct its pressure), 6 runs (99 to 104 atoms): 3,085 to 7,212 s each on 4 vCPUs (AMD EPYC, Intel Xeon).", "r²SCAN+rVV10 relaxation in VASP, 6 runs (99 to 104 atoms): 270 to 687 s each on 16 vCPUs (AMD EPYC, Intel Xeon).", "r²SCAN response to a field in VASP, 4 runs (99 to 104 atoms): 1,511 to 1,944 s each on 16 vCPUs (AMD EPYC, Intel Xeon).", "r²SCAN+rVV10 force constants in VASP, 4 runs (99 to 104 atoms): 556 to 1,379 s each on 16 vCPUs (AMD EPYC, Intel Xeon).", "r²SCAN+rVV10 elastic constants in VASP, 6 runs (99 to 104 atoms): 833 to 2,032 s each on 16 vCPUs (AMD EPYC, Intel Xeon).", "HSE06 levels in VASP, 4 runs (99 to 104 atoms): 123 to 256 s each on 16 vCPUs (Intel Xeon).", "r²SCAN optical spectrum in VASP, 4 runs (99 to 104 atoms): 689 to 1,900 s each on 16 vCPUs (AMD EPYC, Intel Xeon)."]}